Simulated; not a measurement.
{"formula": "Sc8Ru2Pd", "space_group": "Imm2", "property": "relaxed structure and formation energy", "method": {"name": "r²SCAN", "program": "dft", "known_error": "On alloys and other crystals with few anions or none in our tests, it missed measured formation enthalpies by 0.05 eV per atom and volumes by 1.5% on average. Its competing phases and elements may have used any of our builds. Put on one zero, their energies agreed within 0.13 meV per atom in nine of ten, but about one magnetic run in fifty ended in another state."}, "notes": ["A learned potential took the relaxation's first steps, and DFT finished it. No distortion of lower symmetry was looked for, except any that an order of spins or orbitals brings, so the crystal may be unstable against one.", "The hull is built from a list of measured and predicted phases of these elements, in the same method. Most of those were relaxed by a learned potential and then loosely by DFT, which in a few left the potential's cell as it was.", "In our tests the cohesive energies of 22 transition metals missed by 0.4 eV per atom on average, and a compound carries its elements' errors in proportion.", "The states at the Fermi level are averaged over about 0.1 eV.", "A label such as Sc1 counts that element's sites, in the structure's order.", "The formation energy is relative to hcp Sc (ferromagnetic in r²SCAN, unlike the real metal; the moments lower that metal by about 40 meV per Sc atom), hcp Ru and fcc Pd (ferromagnetic in r²SCAN, unlike the real metal; the moments lower that metal by about 10 meV per Pd atom).", "Our list of phases has no other structure of this formula, so none was compared."], "structure": {"cell": {"a": 4.803, "b": 14.577, "c": 6.397}, "sites": [["Sc", "2a", 0, 0, 0], ["Sc", "2b", 0, 0.5, 0.2024], ["Sc", "4d", 0, 0.1587, 0.6225], ["Sc", "4d", 0, 0.2099, 0.0899], ["Sc", "4d", 0, 0.3893, 0.7703], ["Ru", "4d", 0, 0.3296, 0.393], ["Pd", "2a", 0, 0, 0.4078]], "relaxed_in": "r²SCAN", "before_relaxation": {"source": "a calculated one from the Alexandria database", "space_group": "Imm2", "cell": {"a": 4.784, "b": 14.594, "c": 6.439}, "sites": [["Sc", "2a", 0, 0, 0], ["Sc", "2b", 0, 0.5, 0.2023], ["Sc", "4d", 0, 0.1593, 0.6231], ["Sc", "4d", 0, 0.2094, 0.0889], ["Sc", "4d", 0, 0.3894, 0.774], ["Ru", "4d", 0, 0.3305, 0.3927], ["Pd", "2a", 0, 0, 0.4087]]}}, "values": {"formation_energy_eV_per_atom": -0.431, "energy_above_hull_meV_per_atom": 30, "cohesive_energy_eV_per_atom": 4.88, "band_gap_eV": 0.0, "states_at_fermi_level_per_eV_per_atom": 1.09, "unenhanced_sommerfeld_coefficient_mJ_per_K2_per_mol_of_atoms": 2.56, "density_g_per_cm3": 4.96, "volume_Å3_per_atom": 20.36, "magnetic_order": "none", "dimensions_of_bonding": 3, "is_polar": true, "nearest_neighbours_Å": {"Sc–Ru": 2.57, "Sc–Pd": 2.61}, "neighbours": {"Sc1": "1 Pd at 2.61 Å and 10 Sc at 3.06 to 3.37 Å", "Sc2": "2 Ru at 2.77 Å (128° apart), 2 Pd at 3.05 Å and 8 Sc (2 at 3.06, 2 at 3.20 and 4 at 3.37 Å) [distorted cuboctahedron]", "Sc3": "1 Pd at 2.69 Å, 3 Ru (1 at 2.89 and 2 at 2.96 Å) and 10 Sc at 3.08 to 3.49 Å", "Sc4": "3 Ru (1 at 2.61 and 2 at 2.77 Å) and 8 Sc at 3.03 to 3.49 Å", "Sc5": "1 Ru at 2.57 Å, 2 Pd at 3.02 Å and 10 Sc at 3.03 to 3.49 Å", "Ru": "8 Sc at 2.57 to 2.96 Å [distorted cube]", "Pd": "9 Sc (3 at 2.61 to 2.69 and 6 at 3.02 to 3.05 Å)"}, "lowest_mixture_of_other_formulas": [{"formula": "Sc11Ru4", "space_group": "Fm-3m", "share_of_atoms": 0.682, "formation_energy_eV_per_atom": -0.411, "structure_is_from": "the Materials Project"}, {"formula": "Sc2Pd", "space_group": "Fd-3m", "share_of_atoms": 0.273, "formation_energy_eV_per_atom": -0.662, "structure_is_from": "the Materials Project"}, {"formula": "Sc", "share_of_atoms": 0.045}], "energy_above_that_mixture_meV_per_atom": 30}, "notes_on_the_results": {"notes": ["No lower state came from starting with parallel or opposed spins. The first, coarse run had moments, which died in the relaxation."]}, "run_times": {"relaxation_and_ground_state": ["The learned potential PET-MAD, first guess at the structure, which DFT may not use (11 atoms): 13 s on 4 vCPUs (AMD EPYC).", "r²SCAN single point, 14 runs (11 atoms): from 19 s (144 k-points, light settings) to 80 s (144 k-points, spin-polarised, light settings) on 4 vCPUs (AMD EPYC), summing to 11 min.", "r²SCAN relaxation, 2 runs (11 atoms, 200 k-points, spin-polarised, 7 steps): 64 s each on 16 vCPUs (AMD EPYC).", "r²SCAN single point with band energies (11 atoms, 192 k-points, bands at 220 k-points): 26 s on 16 vCPUs (AMD EPYC).", "Together these used 88 vCPU-minutes."]}}